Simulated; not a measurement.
{"property": "formation energy and charge levels of a defect in a 2D semiconductor or insulator", "host": "monolayer SnSe₂ (1T)", "formula": "SnSe2", "defect": "B on a site of Se", "symbol": "B_Se", "series": ["Atoms on a site of Se, in monolayer SnSe₂, with what is put in changing", "Monolayers with B on the site of an anion, with the host changing"], "method": "Plane-wave PAW DFT in our DFT code, on a free-standing monolayer that repeats only in its plane, with no symmetry and no vibrations. r²SCAN+rVV10 made 112 rough relaxations in a cell of 36 sites at one k-point, from different sites, remade bonds, random moves and net spins, and from the lowest neutral shapes among 120 relaxations in a learned potential. The search had no starts from the learned potential PET-MAD. In 3,051 other cases its starts gave a neutral form over 0.1 eV (4% of a typical gap) below the other first starts' in 1.0%, and such a form of another defect in 2.4%. That test covered only neutral states. r²SCAN+rVV10 relaxed the lowest few at each charge in the main cell of 108 sites at Γ, and HSE06, which has no dispersion here, relaxed the lowest few of those, and each charge's shape at the next. r²SCAN+rVV10 also tried HSE06's lowest. rev-vdW-DF2 relaxed only r²SCAN+rVV10's lowest, or failing that HSE06's. Each of these three functionals has its own lattice, which is held. Forces were brought under 0.025 eV/Å. The charges from −2 to +2 were tried. The screened hybrid is a single point on HSE06's structure. It is r²SCAN with a share of exact exchange that follows the sheet's calculated screening, from 10% at short range to 100% at long range. Spin–orbit coupling is only in the values that name it, which are single points with any moment along the normal. Each listed charge's lowest state in the main cell was tested by our DFT code's search for lower electronic states. A charged cell is corrected to a lone defect by our own form of the dielectric-slab correction (after Komsa and others, Phys. Rev. X 4, 031044), with r²SCAN+rVV10's static polarisabilities and the far atoms' potentials. The large cell has 192 sites.", "lab_check_and_known_error": "This kind missed its lab check for levels, sites and ionisation energies, and passed it for the type of doping. The levels were measured by tunnelling in Mo and W dichalcogenides on substrates, while these sheets are free, and are themselves uncertain by 0.1 to 0.35 eV. With spin–orbit shifts added, HSE06's one-electron levels missed 21 measured depths by 0.30 eV on average (14% of the gap, against a mark of 10%), mostly by being shallower, and ordered 87% of clearly different pairs rightly. Its charge transition levels missed 12 by 0.29 eV (15%), the screened hybrid's by 0.27 (14%), and both ordered only 55% rightly. HSE06 had the measured type of doping in 24 of 26 cases, and the site, shape or spin in 10 of 14, some of them measured on thicker crystals, and two hosts' ionisation energies missed by 3% on average. Before doubtful measurements were set aside those were 25 of 29, 10 of 15 and, for three hosts, 6%. No formation energy was checked against a measurement. In r²SCAN+rVV10, and mostly in Mo and W dichalcogenides, a cell about twice as large moved formation energies and levels by 0.02 eV on average (under 1% of the mean energy or gap), though a shallow carrier's can move by 0.2. In that functional VASP repeated 49 formation energies to 0.02 eV on average (0.7% of their mean size), and 99 levels to under 0.01 eV (0.3% of the gap). In 59 cases from across this kind, a search with three times the starts found an HSE06 state that was over 0.1 eV lower (4% of a typical gap) at 10 of 195 charges, by up to 0.85 eV, though at none in a Mo or W dichalcogenide.", "definitions": "A defect counts as named while its guests stay near their sites and no other atom leaves its own by most of a bond. Other defects of the same atoms, such as swaps, weren't searched in full. Charge transition levels are thermodynamic, between the lowest shapes and spins found at each charge, and include the weakly screened energy of charging a sheet in vacuum. Of the band gaps, only the screened hybrid's and G₀W₀'s have that energy too, so a level just beyond another method's edge (a negative depth) can be inside a free sheet's gap. The screened hybrid's depths can be a few tenths of an eV too large, as its gap is mostly wider than G₀W₀'s and lacks spin–orbit coupling. A substrate or a dielectric would narrow the gap, and make donors and acceptors shallower. A carrier spreads over the cell if its mean weight on the outer half of the atoms is over 60% of that on all. A charge that is only such a carrier isn't counted, and a method that doesn't hold a charge has no value for its levels. A defect that is positive at mid-gap acts as a donor, and one that is negative as an acceptor, while a neutral one may still be a deep trap. There two charges are given where a level lies within 0.1 eV, and a neutral defect's spread carrier counts as given up. The screening length is 2π times the in-plane polarisability. One-electron levels are Kohn–Sham eigenvalues above that method's valence band, aligned by the far atoms with no charge correction. They're among the ten bands on either side of the last filled one, less those that spread over the cell. Without spin or spin–orbit coupling each holds two electrons. HSE06's solid reservoirs have r²SCAN+rVV10's cells, which are scaled to its own minimum unless they hold layers, chains or molecules. In a limit that is rich in one of the host's elements, the monolayer sets the other's, and no further compound is considered. A method in which the monolayer is unstable against its elements has no such limits. Heights count from the bent sheet, and nearest atoms are in Å from the defect's middle, with z along the normal. Moments are Hirshfeld's. A small v is a vacancy.", "notes": ["B_Se(+2) didn't stay as it's named, since its atoms rearranged or came loose, and its values are of the form that is described.", "B_Se(+1) didn't stay as it's named, since its atoms rearranged or came loose, and its values are of the form that is described.", "B_Se(+1) is counted, in r²SCAN+rVV10 and the runs that start from it, with another shape. There: One Sn lies 1.26 Å along the normal and 0.46 Å sideways from a site of Sn, with 1 B at 2.28 Å and 2 Se at 2.67 Å. From it, that site's other neighbours are 3 Se at 3.41 (×2) and 3.65 Å. One B lies 1.00 Å along the normal from a site of Sn, with 3 Se at 2.05 (×2) and 2.07 Å and 1 Sn at 2.28 Å. A site of Se is empty, and around it Sn–Sn is 3.97 Å, against 3.82 Å in the perfect sheet. Those two sites are 2.71 Å apart. The sheet bends by 0.2 Å across the cell.", "B_Se(0) didn't stay as it's named, since its atoms rearranged or came loose, and its values are of the form that is described.", "At the charge -1, r²SCAN+rVV10 didn't hold a further electron at the defect.", "At the charge -2, r²SCAN+rVV10 didn't hold a further electron at the defect.", "The charge +3 wasn't tried, and may be stable too.", "In HSE06 the charge +2 is stable over less than 0.15 eV, which is within the method's error."], "host_values": {"lattice_constants_Å": {"HSE06": [3.823], "r²SCAN+rVV10": [3.815], "rev-vdW-DF2": [3.848]}, "bonds_in_HSE06_Å": {"Sn–Se": [2.7]}, "band_gap_eV": {"HSE06": 1.52, "screened hybrid": 2.36, "r²SCAN+rVV10": 1.1, "rev-vdW-DF2": 0.71, "r²SCAN+rVV10 with spin–orbit coupling": 1.08, "G₀W₀ from r²SCAN, on HSE06's structure": 2.19}, "valence_band_from_the_vacuum_eV": {"HSE06": -6.58, "screened hybrid": -7.05, "r²SCAN+rVV10": -6.34, "rev-vdW-DF2": -6.17, "r²SCAN+rVV10 with spin–orbit coupling": -6.29}, "static_screening_length_in_r²SCAN+rVV10_Å": 57.8, "carriers_trapped_by_the_perfect_sheet": {"about": "In the same cells and methods, the sheet with no defect was searched for a pair of holes or of electrons that traps itself, from joined atoms and broken bonds, and in HSE06 for a single carrier, from a few distortions. A positive depth means that they are lower trapped than in the band, and a negative one that the state is metastable. No barrier to trapping was calculated, and none of this was checked against a measurement.", "states": [{"carriers": "two holes", "structure_in_HSE06": "Of the host's atoms, these have drawn together: Se–Se from 3.82 to 2.39 Å. Of the host's atoms, these have drawn apart: Se–Sn from 2.70 to 3.85 Å (×2). The sheet bends by 0.2 Å across the cell.", "transition": "(+2/0)", "above_the_valence_band_eV": {"HSE06": -0.08, "screened hybrid": 0.24, "r²SCAN+rVV10": -0.44}}]}, "formation_energy_eV_per_formula_unit": {"HSE06": -1.22, "r²SCAN+rVV10": -1.11, "rev-vdW-DF2": -0.81}}, "formation_energy_when_neutral_eV": {"caution": "Some of these results are doubtful; see the notes after them.", "from α-B and solid Se (P3_121)": {"HSE06": 2.24, "r²SCAN+rVV10": 2.25, "rev-vdW-DF2": 1.44, "r²SCAN+rVV10 in the large cell": 2.34}, "on the two limits": "They are lower bounds, since a guest's own compounds with the host's elements may form first, which can raise them by several eV.", "Sn-rich, with B from α-B": {"HSE06": 1.63, "r²SCAN+rVV10": 1.69, "rev-vdW-DF2": 1.03}, "Se-rich, with B from α-B": {"HSE06": 2.24, "r²SCAN+rVV10": 2.25, "rev-vdW-DF2": 1.44}, "notes_on_the_results": {"caution": ["The defect overlaps its images, so this value depends on the cell's size. In r²SCAN+rVV10 it moves by +0.27 eV from Γ to the zone's boundary. In r²SCAN+rVV10 and rev-vdW-DF2 a carrier spreads over the cell, unlike in HSE06. At the charge 0 the atoms didn't stay as named."]}}, "charge_with_the_Fermi_level_at_mid_gap": {"HSE06": "+1", "screened hybrid": "+1", "rev-vdW-DF2": "+1"}, "charges_stable_within_the_gap": {"HSE06": [2, 1, 0], "screened hybrid": [2, 1, 0]}, "charge_transition_levels": [{"transition": "(+2/+1)", "caution": "Some of these results are doubtful; see the notes after them.", "from_the_vacuum_eV": {"HSE06": -6.47, "screened hybrid": -6.45, "r²SCAN+rVV10": -6.44, "rev-vdW-DF2": -6.53, "r²SCAN+rVV10 with spin–orbit coupling": -6.44, "r²SCAN+rVV10 in the large cell": -6.44}, "above_the_valence_band_eV": {"HSE06": 0.1, "screened hybrid": 0.6, "r²SCAN+rVV10": -0.11, "rev-vdW-DF2": -0.35, "r²SCAN+rVV10 with spin–orbit coupling": -0.14, "r²SCAN+rVV10 in the large cell": -0.1}, "below_the_conduction_band_eV": {"HSE06": 1.42, "screened hybrid": 1.76, "r²SCAN+rVV10": 1.21, "rev-vdW-DF2": 1.07, "r²SCAN+rVV10 with spin–orbit coupling": 1.22, "r²SCAN+rVV10 in the large cell": 1.2}, "notes_on_the_results": {"caution": ["In HSE06 the perfect sheet's own level for trapped holes is deeper than this one or within 0.2 eV of it, so in this step the defect holds them little better, if at all. At the charge +1, r²SCAN+rVV10 has another shape or spin than HSE06, and rev-vdW-DF2 starts from that. At the charge +2 the atoms didn't stay as named. At the charge +1 the atoms didn't stay as named."]}}, {"transition": "(+1/0)", "caution": "Some of these results are doubtful; see the notes after them.", "from_the_vacuum_eV": {"HSE06": -5.4, "screened hybrid": -5.54, "r²SCAN+rVV10": -5.61, "rev-vdW-DF2": -5.81, "r²SCAN+rVV10 with spin–orbit coupling": -5.59, "r²SCAN+rVV10 in the large cell": -5.58}, "above_the_valence_band_eV": {"HSE06": 1.18, "screened hybrid": 1.51, "r²SCAN+rVV10": 0.73, "rev-vdW-DF2": 0.36, "r²SCAN+rVV10 with spin–orbit coupling": 0.7, "r²SCAN+rVV10 in the large cell": 0.76}, "below_the_conduction_band_eV": {"HSE06": 0.34, "screened hybrid": 0.85, "r²SCAN+rVV10": 0.37, "rev-vdW-DF2": 0.35, "r²SCAN+rVV10 with spin–orbit coupling": 0.37, "r²SCAN+rVV10 in the large cell": 0.35}, "notes_on_the_results": {"caution": ["The defect overlaps its images, so this value depends on the cell's size. In r²SCAN+rVV10 it moves by +0.16 eV from Γ to the zone's boundary. In r²SCAN+rVV10, rev-vdW-DF2 and r²SCAN+rVV10 with spin–orbit coupling a carrier spreads over the cell, unlike in HSE06. At the charge +1, r²SCAN+rVV10 has another shape or spin than HSE06, and rev-vdW-DF2 starts from that. At the charge +1 the atoms didn't stay as named. At the charge 0 the atoms didn't stay as named."]}}], "agreement_of_the_methods": "HSE06, r²SCAN+rVV10 and rev-vdW-DF2 agree on the sign of the formation energy from the elements, and span 0.81 eV, or 36% of the largest. HSE06, screened hybrid and rev-vdW-DF2 agree on its charge at mid-gap. From the vacuum, the 4 functionals' (+2/+1) levels span 0.09 eV, or 6% of HSE06's gap. From the vacuum, the 4 functionals' (+1/0) levels span 0.41 eV, or 27% of HSE06's gap.", "states": [{"charge": 2, "method": "HSE06", "net_spin_μB": 1, "structure": "One Sn lies 1.41 Å along the normal and 0.34 Å sideways from a site of Sn, with 1 B at 2.42 Å and 2 Se at 2.66 Å. From it, that site's other neighbours are 3 Se at 3.51 (×2) and 3.60 Å. One B lies 1.00 Å along the normal and 0.08 Å sideways from a site of Sn, with 3 Se at 2.03 Å and 1 Sn at 2.42 Å. A site of Se is empty, and around it Sn–Sn is 4.16 Å, against 3.82 Å in the perfect sheet. Around a taken site of Sn, Se–Se has closed from 3.82 to 3.35 Å (×2). Those two sites are 2.70 Å apart. The sheet bends by 0.3 Å across the cell.", "largest_moments_μB": ["Sn 0.36", "B 0.19", "Se 0.08", "Se 0.06", "Se 0.06"], "Bader_charges_e": ["Sn +0.80", "B +0.56"], "one_electron_levels_in_the_gap_eV": {"HSE06": ["0.41: up, filled, 49% on Se, 34% on Sn, 17% on B", "1.32: down, empty, 56% on Se, 35% on Sn, 9% on B"], "r²SCAN+rVV10 with spin–orbit coupling": ["0.28: filled", "0.85: empty"]}, "charge_correction_eV": 2.21, "nearest_atoms": ["Sn -0.46 0.27 1.51", "B -0.69 0.40 -0.89", "Se -2.41 1.39 -1.31", "Se 0.93 1.47 -1.48", "Se -0.81 -1.54 -1.48", "Se -0.77 2.86 1.98", "Se -2.87 -0.76 1.98", "Sn 3.21 0.55 -0.31", "Sn 1.13 -3.05 -0.31", "Se 3.05 2.48 1.52", "Se -0.62 -3.88 1.51", "Se 2.99 -3.90 1.39", "Se 4.87 -0.64 1.40", "Sn -4.57 0.41 0.23", "Sn -2.64 3.76 0.23", "Sn 1.11 3.79 0.24", "Sn -2.72 -2.85 0.23", "Se 2.99 -1.73 -1.67"], "next_states_found": [{"higher_by_eV": {"HSE06": 0.16}, "net_spin_μB": 1, "structure": "One Sn lies 0.31 Å beyond the sheet's outer plane of atoms, in a hollow, with 3 Se at 2.68, 2.72 and 2.87 Å. One B lies 1.37 Å along the normal and 0.37 Å sideways from a site of Sn, with 3 Se at 1.94 and 1.96 (×2) Å. From it, that site's other neighbours are 2 Se at 3.54 and 4.38 Å. A site of Se is empty, and around it Sn–Sn is 4.00 Å, against 3.82 Å in the perfect sheet. Around a taken site of Sn, Se–Se has closed from 3.82 to 3.28 Å. Those two sites are 2.70 Å apart. The sheet bends by 0.3 Å across the cell."}, {"higher_by_eV": {"HSE06": 0.4}, "net_spin_μB": 1, "structure": "One B lies 2.43 Å inwards and 0.99 Å sideways from a site of Se, with 2 Se at 1.95 and 2.00 Å and 2 Sn at 2.30 and 2.39 Å. From it, that site's other neighbours are 1 Sn at 3.45 Å. Of the host's atoms, these have drawn apart: Se–Sn from 2.70 to 3.24 Å, Se–Sn from 2.70 to 3.25 Å, Se–Sn from 2.70 to 3.28 Å and Se–Sn from 2.70 to 3.88 Å. The sheet bends by 0.4 Å across the cell."}]}, {"charge": 1, "method": "HSE06", "net_spin_μB": 0, "structure": "One B lies 2.36 Å inwards and 0.98 Å sideways from a site of Se, with 2 Se at 1.99 and 2.02 Å and 2 Sn at 2.29 and 2.33 Å. From it, that site's other neighbours are 1 Sn at 3.43 Å. Of the host's atoms, these have drawn apart: Se–Sn from 2.70 to 3.26 Å, Se–Sn from 2.70 to 3.29 Å (×2) and Se–Sn from 2.70 to 3.94 Å. The sheet bends by 0.5 Å across the cell.", "Bader_charges_e": ["B +0.24"], "one_electron_levels_in_the_gap_eV": {"HSE06": ["0.32: filled, 78% on Se, 17% on Sn, 5% on B"], "r²SCAN+rVV10 with spin–orbit coupling": ["0.48 (×2): filled"]}, "charge_correction_eV": 0.55, "nearest_atoms": ["B -0.32 -0.37 -0.91", "Se -1.76 -1.24 -1.97", "Se 1.41 -0.32 -1.94", "Sn 0.18 -2.05 0.57", "Sn -1.49 1.56 -0.31", "Sn 2.29 1.85 -0.94", "Se 3.88 0.49 1.09", "Sn -3.54 -1.88 -0.09", "Se 0.28 3.02 -2.13", "Se 0.30 -3.98 -1.23", "Se -3.37 0.37 1.34", "Se 2.21 3.52 1.07", "Se -1.46 3.66 1.29", "Se 2.30 -2.88 1.84", "Se -1.84 -3.06 1.80"], "next_states_found": [{"higher_by_eV": {"HSE06": 0.12}, "net_spin_μB": 0, "structure": "One Sn lies 1.33 Å along the normal and 0.47 Å sideways from a site of Sn, with 1 B at 2.27 Å and 2 Se at 2.69 Å. From it, that site's other neighbours are 3 Se at 3.43 (×2) and 3.69 Å. One B lies 0.92 Å along the normal from a site of Sn, with 3 Se at 2.05 and 2.07 (×2) Å and 1 Sn at 2.27 Å. A site of Se is empty, and around it Sn–Sn is 4.05 Å, against 3.82 Å in the perfect sheet. Those two sites are 2.70 Å apart. The sheet bends by 0.2 Å across the cell."}, {"higher_by_eV": {"HSE06": 0.45}, "net_spin_μB": 2, "structure": "One Sn lies 1.41 Å along the normal and 0.37 Å sideways from a site of Sn, with 1 B at 2.45 Å and 2 Se at 2.65 and 2.67 Å. From it, that site's other neighbours are 3 Se at 3.50 (×2) and 3.67 Å. One B lies 1.03 Å along the normal from a site of Sn, with 3 Se at 2.01 and 2.04 (×2) Å and 1 Sn at 2.45 Å. A site of Se is empty, and around it Sn–Sn is 4.03 Å, against 3.82 Å in the perfect sheet. Around a taken site of Sn, Se–Se has closed from 3.82 to 3.34 Å and Se–Se has closed from 3.82 to 3.35 Å. Those two sites are 2.70 Å apart. The sheet bends by 0.2 Å across the cell."}]}, {"charge": 0, "method": "HSE06", "net_spin_μB": 1, "structure": "One Sn lies 1.29 Å along the normal and 0.38 Å sideways from a site of Sn, with 1 B at 2.31 Å and 2 Se at 2.66 and 2.69 Å. From it, that site's other neighbours are 3 Se at 3.41, 3.47 and 3.64 Å. One B lies 1.00 Å along the normal and 0.05 Å sideways from a site of Sn, with 3 Se at 2.02, 2.05 and 2.08 Å and 1 Sn at 2.31 Å. A site of Se is empty, and around it Sn–Sn is 3.92 Å, against 3.82 Å in the perfect sheet. Those two sites are 2.70 Å apart. The sheet bends by 0.3 Å across the cell.", "largest_moments_μB": ["Sn 0.27", "Se 0.12", "B 0.08", "Sn 0.08", "Se 0.06"], "Bader_charges_e": ["Sn +0.76", "B +0.50"], "one_electron_levels_in_the_gap_eV": {"HSE06": ["0.36: up, filled, 59% on Se, 27% on Sn, 14% on B", "1.00: up, filled, 58% on Se, 37% on Sn", "0.64: down, filled, 60% on Se, 29% on Sn, 11% on B"], "r²SCAN+rVV10 with spin–orbit coupling": ["0.43 (×2): filled"]}, "nearest_atoms": ["Sn -0.41 0.25 1.39", "B -0.73 0.45 -0.89", "Se 0.88 1.50 -1.50", "Se -2.49 1.40 -1.36", "Se -0.79 -1.51 -1.58", "Sn 2.94 0.38 0.30", "Se -0.78 2.82 1.96", "Se -2.83 -0.83 1.89", "Sn 1.19 -3.05 -0.41", "Se -0.61 -3.89 1.38", "Se 2.95 -3.98 1.40", "Sn -2.67 -2.83 0.07", "Sn -4.53 0.40 0.17", "Sn -2.63 3.71 0.21", "Sn 1.12 3.70 0.20", "Se 5.05 -0.82 1.69", "Se 3.09 -1.82 -1.65", "Se 3.06 2.78 1.79"], "next_states_found": [{"higher_by_eV": {"HSE06": 0.06}, "net_spin_μB": 1, "structure": "One B lies 2.36 Å inwards and 0.98 Å sideways from a site of Se, with 2 Se at 1.99 and 2.02 Å and 2 Sn at 2.29 and 2.33 Å. From it, that site's other neighbours are 1 Sn at 3.44 Å. Of the host's atoms, these have drawn apart: Se–Sn from 2.70 to 3.26 Å, Se–Sn from 2.70 to 3.28 Å, Se–Sn from 2.70 to 3.29 Å and Se–Sn from 2.70 to 3.90 Å. The sheet bends by 0.5 Å across the cell."}, {"higher_by_eV": {"HSE06": 0.07}, "net_spin_μB": 1, "structure": "One Sn lies 1.14 Å along the normal and 0.46 Å sideways from a site of Sn, with 1 B at 2.27 Å and 2 Se at 2.67 Å. From it, that site's other neighbours are 3 Se at 3.34 (×2) and 3.61 Å. One B lies 1.10 Å along the normal from a site of Sn, with 3 Se at 2.05 Å and 1 Sn at 2.27 Å. A site of Se is empty, and around it Sn–Sn is 3.86 Å, against 3.82 Å in the perfect sheet. Those two sites are 2.70 Å apart."}]}], "lowest_neutral_shapes_of_the_search": [{"method": "r²SCAN+rVV10, roughly, in the small cell", "above_the_lowest_eV": 0.0, "net_spin_μB": 1, "structure": "One Sn lies 1.23 Å along the normal and 0.41 Å sideways from a site of Sn, with 1 B at 2.30 Å and 2 Se at 2.66 and 2.69 Å. From it, that site's other neighbours are 3 Se at 3.39, 3.46 and 3.65 Å. One B lies 1.04 Å along the normal and 0.05 Å sideways from a site of Sn, with 3 Se at 2.04 (×2) and 2.09 Å and 1 Sn at 2.30 Å. A site of Se is empty, and around it Sn–Sn is 3.89 Å, against 3.82 Å in the perfect sheet. Those two sites are 2.71 Å apart. The sheet bends by 0.1 Å across the cell."}, {"method": "r²SCAN+rVV10, roughly, in the small cell", "above_the_lowest_eV": 0.05, "net_spin_μB": 1, "structure": "One B lies 1.26 Å from the sheet's middle plane, in line with a site of Sn along the normal, with 3 Se at 2.04 and 2.06 (×2) Å and 1 Sn at 2.26 Å. A site of Se is empty, and around it Sn–Sn is 3.50, 3.55 and 3.75 Å, against 3.82 Å in the perfect sheet. Of the host's atoms, these have drawn apart: Se–Sn from 2.71 to 3.32 Å, Se–Sn from 2.71 to 3.33 Å and Se–Sn from 2.71 to 3.61 Å."}, {"method": "r²SCAN+rVV10, roughly, in the small cell", "above_the_lowest_eV": 0.22, "net_spin_μB": 1, "structure": "One Sn lies 0.75 Å along the normal and 1.04 Å sideways from a site of Sn, with 1 B at 2.29 Å, 2 Se at 2.67 and 2.76 Å and 1 Sn at 3.26 Å. From it, that site's other neighbours are 3 Se at 3.27, 3.37 and 3.66 Å. One B lies 0.32 Å along the normal and 1.07 Å sideways from a site of Sn, with 3 Se at 2.02 (×2) and 2.06 Å and 1 Sn at 2.29 Å. A site of Se is empty, and around it Sn–Sn is 4.03 Å, against 3.82 Å in the perfect sheet. Around a taken site of Sn, Se–Se has closed from 3.82 to 3.31 Å. Those two sites are 2.71 Å apart."}, {"method": "r²SCAN+rVV10, roughly, in the small cell", "above_the_lowest_eV": 0.22, "net_spin_μB": 1, "structure": "One Sn lies 1.02 Å along the normal and 0.84 Å sideways from a site of Sn, with 3 Se at 2.74 and 2.80 (×2) Å and 1 Sn at 3.19 Å. From it, that site's other neighbours are 2 Se at 3.64 and 4.16 Å. One B lies 1.65 Å along the normal and 0.42 Å sideways from a site of Sn, with 3 Se at 1.95 and 1.98 (×2) Å. A site of Se is empty, and around it Sn–Sn is 3.74 Å, against 3.82 Å in the perfect sheet. Around a taken site of Sn, Se–Se has closed from 3.82 to 3.35 Å (×2). Those two sites are 2.71 Å apart. Of the host's atoms, these have drawn apart: Se–Sn from 2.71 to 3.22 Å and Se–Sn from 2.71 to 3.39 Å. The sheet bends by 0.2 Å across the cell."}], "run_times": ["r²SCAN+rVV10 single point in our DFT code (36 atoms): 18 s on 4 vCPUs (AMD EPYC).", "r²SCAN+rVV10 rough relaxations of the search, up to eight in turn, in our DFT code, 21 runs (36 atoms): 63 to 2,499 s each on 4 vCPUs (AMD EPYC 9755).", "relaxations with a learned potential, and not DFT (36 atoms): 10 s on one shared H100.", "r²SCAN+rVV10 single point in our DFT code, 5 runs (108 atoms): 45 to 299 s each on 16 vCPUs (AMD EPYC, AMD EPYC 9755, Intel Xeon 6975P-C).", "r²SCAN+rVV10 relaxation in our DFT code, 17 runs (108 atoms): 212 to 789 s each on 16 vCPUs (AMD EPYC 9755, Intel Xeon 6975P-C).", "HSE06 single point in our DFT code (108 atoms): 14 s on one H200.", "HSE06 relaxation in our DFT code, 15 runs (108 atoms): 15 to 32 s each on one H100.", "HSE06 search for a lower electronic state in our DFT code, 4 runs (108 atoms): 36 to 49 s each on one H100.", "r²SCAN+rVV10 search for a lower electronic state in our DFT code, 3 runs (108 atoms): 315 to 552 s each on 16 vCPUs (AMD EPYC 9755, Intel Xeon 6975P-C).", "screened hybrid single point in our DFT code (108 atoms): 36 s on one H200.", "screened hybrid single point with a search for a lower electronic state in our DFT code, 3 runs (108 atoms): 61 to 127 s each on one H100.", "rev-vdW-DF2 single point in our DFT code (108 atoms): 47 s on 16 vCPUs (AMD EPYC).", "rev-vdW-DF2 relaxation with a search for a lower electronic state in our DFT code, 3 runs (108 atoms): 170 to 494 s each on 16 vCPUs (AMD EPYC 9755, Intel Xeon 6975P-C).", "r²SCAN+rVV10 spin–orbit single point in our DFT code (108 atoms): 14 s on one H200.", "r²SCAN+rVV10 spin–orbit single point with a search for a lower electronic state in our DFT code, 3 runs (108 atoms): 14 to 44 s each on one H100.", "r²SCAN+rVV10 single point in our DFT code (192 atoms): 13 s on one H200.", "r²SCAN+rVV10 relaxation in our DFT code, 3 runs (192 atoms): 22 to 45 s each on one H100."]}